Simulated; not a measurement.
{"formula": "Cu3InTiTe4", "space_group": "P2_1/m", "property": "point defect", "of": {"defect": "Te vacancy", "site": ["Te", "2e", 0.5326, 0.25, 0.5273]}, "method": {"name": "HSE06 supercell at one k-point, with the atoms held where r²SCAN+rVV10 left them after a search in PBEsol, and corrected for its size", "program": "VASP 6.6.1, with our DFT code for the band gap and the permittivities, and pydefect 0.10.1 for the correction", "known_error": "Seven anion vacancies' levels were 0.5 eV from measured ones on average."}, "notes": ["The remaining notes are on the crystal's structure and ground state.", "r²SCAN+rVV10 puts Cu's and Ag's filled d levels too high, so such a compound's gap is typically 0.6 to 1.1 eV too narrow, and can close."], "caution": "Some of these results are doubtful; see the notes after them.", "values": {"host_band_gap_eV": 0.95, "further_charges_may_be_stable": true}, "structure": {"cell": {"a": 5.996, "b": 8.028, "c": 10.126, "beta": 105.12}, "sites": [["Cu", "2e", 0.1653, 0.25, 0.3146], ["Cu", "4f", 0.2123, 0.009, 0.4991], ["In", "2e", 0.7214, 0.25, 0.9084], ["Ti", "2e", 0.6513, 0.25, 0.2905], ["Te", "2e", 0.2944, 0.25, 0.0847], ["Te", "2e", 0.5326, 0.25, 0.5273], ["Te", "4f", 0.1049, 0.0146, 0.7305]], "relaxed_in": "r²SCAN+rVV10", "starting_structure": "a calculated one from the Open Quantum Materials Database"}, "ground_state": {"method": "r²SCAN+rVV10", "program": "our DFT code", "energy_above_hull_meV_per_atom": 125, "magnetic_order": "none"}, "notes_on_the_results": {"notes": ["By its imaginary polar vibration the perfect crystal would distort at 0 K, and these numbers are for the undistorted form.", "Charges from +2 to −2 were calculated, in a supercell of 54 atoms whose images lie 10.0 Å apart. There, at one mean-value k-point, away from Γ, VASP relaxed 15 defect structures with PBEsol, and then, with r²SCAN+rVV10, the best at each charge that the defect held. A relaxation stops, often at its first step in the second functional, once it is predicted to gain under 4 meV more in the first or 8 meV in the second, and that gain is counted. One that runs out of steps may have up to 50 meV left. The size correction (after Kumagai and Oba) uses a static permittivity taken as 25 to 65 by axis. In our DFT code's perturbation theory with r²SCAN a polar vibration is imaginary, at 40i cm⁻¹, so the crystal has no static permittivity of its own, and that vibration is taken as real and very soft. Of three sites it is on the one that is lowest at a charge of +2, by 1.13 and 1.90 eV in PBEsol. Its other charges were started only there, and on another site its levels may differ.", "VASP then ran HSE06 on five of the defect's structures and on the perfect cell, with the atoms held. Those are the states that were stable in r²SCAN or might become so, and the hybrid hasn't tested any other charge. The valence-band top is the perfect cell's highest level, moved by r²SCAN's step from its k-point to the true top, and the gap of 0.9 eV is HSE06's by our DFT code. These values leave out spin–orbit coupling, which narrows the ground state's gap by 0.02 eV.", "As the Fermi level rises through the gap, the defect's charge goes from +2 to +1, then 0. (+2/+1) lies 0.13 eV above the valence-band top and 0.82 eV below the conduction-band bottom. (+1/0) isn't settled: at a charge of 0, a further electron may well be held like the one before it, but this method can't show by how much. It isn't known whether the defect can turn negative.", "Counting from the valence-band top, the study from r²SCAN+rVV10's energies, in the same gap, has (+2/+1) at 0.46 eV; (+1/0) at 0.82 eV.", "At a charge of +2, one Te atom nearby moves 4.4 Å, into the empty site (so that the vacancy is then on that atom's site), and then has 3 Cu at 2.56 to 2.63 Å and 1 Ti at 2.60 Å. At a charge of +1, with one unpaired electron and 82% of the atoms' spin on one Ti, one Te atom nearby moves 4.5 Å, into the empty site (so that the vacancy is then on that atom's site), and then has 3 Cu at 2.56 to 2.62 Å and 1 Ti at 2.62 Å.", "At a charge of +2, 0 and −2 at least one starting structure didn't settle, or rearranged the whole cell, and is left out. That near the valence-band top, and at so high a charge, (+2/+1) may not lie in the gap at all, given the error of the correction for the cell's size.", "These further numbers aren't settled. By HSE06's own states, at +2, +1, 0 and −2, (+1/0) lies 0.32 eV inside the conduction band.", "At a charge of +2 and +1 the vacancy has moved from the site that is named to a neighbouring one, which may be of another kind. Only the nearest neighbours are listed, so longer bonds may be left out."]}, "run_times": {"this_property": ["Our DFT code, r²SCAN single point (18 atoms, 24 k-points): 23 s on 4 vCPUs (Intel Xeon).", "Our DFT code, r²SCAN single point (18 atoms, 90 k-points): 14 s on 16 vCPUs (AMD EPYC).", "Our DFT code, r²SCAN single point with band energies, 4 runs (18 atoms, 54 k-points): from 9 s (bands at 10 k-points) to 33 s (bands at 102 k-points) on 16 vCPUs, summing to 71 s.", "Our DFT code, r²SCAN single point with band energies (18 atoms, 40 k-points, bands at 4 k-points): 43 s on 4 vCPUs (Intel Xeon).", "Our DFT code, HSE06 single point with band energies (18 atoms, 36 k-points, bands at 4 k-points): 7.8 min on 32 vCPUs (Intel Xeon).", "Our DFT code, HSE06 single point (18 atoms, 36 k-points): 4.8 min on 32 vCPUs (Intel Xeon).", "Our DFT code, r²SCAN DFPT Γ-point phonons, permittivity and Born charges with their ground state (18 atoms, 54 k-points, further k-points of its own for the field's response): 3.8 min on 16 vCPUs (AMD EPYC).", "pydefect, finite-size charge corrections, 25 runs: 1 to 4 s each on 4 vCPUs, summing to 60 s.", "Its runs, timed or not, include those on the perfect crystal, and the semilocal search for the defect's structures."]}}